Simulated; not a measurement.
{"step": "cyclo[CH(SiI)CHCHCHCH]* → cyclo[CH(Si)CHCHCHCH]* + I*", "face": "CoSi(100)", "about": "Part of a network of reactions for the thermal atomic layer deposition of CoSi on itself. The slab was cut from the crystal at rev-vdW-DF2's lattice (a = 4.419 Å), and is 7.5 Å thick, with its lowest 50% of atoms held and Co and Si outermost. In rev-vdW-DF2 it had the lowest surface energy, by only 1 to 3%, of 29 endings of 6 low-index faces that aren't polar, each in its smallest cell, at chemical potentials midway between those of the film's equilibria with its two neighbouring solids. In rev-vdW-DF2's tests of this slab with Cl, CO and an adatom, a finer k-mesh than the energies' moved an energy of adsorption by up to 0.008 eV (0.5%), a wider cell (where the site was the same) by 0.005 eV (0.3%), and more held layers by 0.01 eV (0.7%), where the percentages are of those energies' mean size. The clean slab has no moment in rev-vdW-DF2, but r²SCAN+rVV10 has a magnetic state that is 20 meV an atom lower, which isn't used.", "method": "Plane-wave PAW DFT in our DFT code. rev-vdW-DF2 made the structures and vibrations, from starts that learned potentials proposed, and r²SCAN+rVV10, optB88-vdW and RPBE are single points on those structures. optB88-vdW is close kin to rev-vdW-DF2, so their agreement shows little, and RPBE has no dispersion, so it binds large fragments too weakly. A star marks what is adsorbed. Each fragment is alone in its cell on a clean face, where a film that grows is crowded and rough. Energies are electronic, with no zero-point energy unless they say so. The slab is Co48Si48, with its lowest 48 atoms held, in a cell of 1.17 nm² by 25 Å, with a dipole correction. Its k-mesh is 2×2 shifted for structures and 3×3 for energies, which are extrapolated from a Gaussian smearing of 0.2 eV. Each energy had a search for lower electronic states. rev-vdW-DF2's also tested for a magnet, and the other methods have spin only where it found one. Wavenumbers are with the slab held still, so by the reduced mass the stretch of a bond to one of its atoms is too low, by up to about half where that atom is much the lighter. Reactants and products are each at their lowest found, and apart, from runs that aren't among those timed here. Atoms count as bonded within 1.22 times the sum of their covalent radii plus 0.1 Å, and hollows of different stacking aren't told apart.", "search": "The learned potential PET-MAD began 18 scans and 40 guesses with the bonds half made, and refined the lowest, which it also tried at 24 other places. Another learned potential climbed from 32 copies of the lowest tops. DFT tried 4 of the lowest paths, and a lower one may exist. Moves between sites and conformers are taken to be faster than the step. One calculator jumped between all these structures, which is the likely cause of any warning on its trajectory's energy.", "known_errors": ["Against 15 barriers of small molecules on Ru, Rh, Ir and NiAl, derived from measurements (three are those of functionals that match molecular beams, one of them RPBE), the mean absolute error was 0.41 eV (46% of the mean size) in rev-vdW-DF2, 0.50 (55%) in r²SCAN+rVV10, 0.35 (39%) in optB88-vdW and 0.16 (18%) in RPBE. On average rev-vdW-DF2 put the 7 from the gas 0.56 eV (77%) too low, the 5 splittings on the surface 0.29 eV (31%) too low and the 3 recombinations 0.28 eV (22%) too high. In rev-vdW-DF2, 29 differences between them of over 0.2 eV (0.87 on average) were 58% off, and 86% had the right sign. So rev-vdW-DF2 missed our pass mark (0.2 eV and 25%, with differences under 50% off and 85% right in sign). RPBE met it. Trends between faces are barely tested. No measured case had a halogen, a precursor or a large ligand, or was on Mo or a silicide.", "A random 162 steps were searched again on PET-MAD alone, about three times as hard and from another seed. In rev-vdW-DF2 its top was over 0.1 eV lower (about 14% of a typical barrier) in 24, and that much higher in 11. Only 10 of the lower ones were converged saddles that lead to the products, and those were at most 0.5 eV lower.", "As a test of the program alone, VASP made r²SCAN+rVV10 single points on the same structures for 1099 steps of smaller fragments without spin. Its barriers differed from our DFT code's by a mean 0.004 eV (0.6% of their mean size), and by at most 0.03."], "outcome": "The top is a saddle that was converged on DFT's forces, with a negative curvature along its mode. DFT relaxations from its two sides gave the structures before and after it. Those could stop at 0.05 eV/Å, so either may be a shelf and no true minimum.", "top_above_the_reactants_eV": {"rev-vdW-DF2": 0.82, "r²SCAN+rVV10": 0.86, "optB88-vdW": 0.7, "RPBE": 0.51, "range": "0.35 eV, 48% of their mean size (0.16 eV without RPBE)"}, "reaction_energy_eV": {"rev-vdW-DF2": 0.29, "r²SCAN+rVV10": 0.34, "optB88-vdW": 0.26, "RPBE": 0.21, "range": "0.13 eV, 47% of their mean size (0.08 eV without RPBE)", "signs": "agree"}, "rates": {"about": "By transition-state theory, at kT/h over the highest in free energy of the top and the two sides, with no tunnelling, diffusion or count of equivalent paths. Where two fragments meet, a constant is per site, and is to be multiplied by both coverages. The adsorbate's atoms vibrate harmonically on a rigid slab, with imaginary modes and those under 50 cm⁻¹ raised to that, which understates the entropy of what is loosely bound.", "°C": [200, 300, 400], "forward": {"rev-vdW-DF2_zero_point_change_to_the_top_eV": -0.02, "rev-vdW-DF2_prefactor_over_the_top_at_300_°C_per_s": "2.0e+13", "log10_rate_constant_per_s": {"rev-vdW-DF2": [4.8, 6.3, 7.4], "r²SCAN+rVV10": [4.3, 5.9, 7.1], "optB88-vdW": [6.0, 7.4, 8.3], "RPBE": [8.0, 9.0, 9.7], "range": [3.7, 3.1, 2.6], "range_without_RPBE": [1.7, 1.5, 1.2]}}, "backward": {"rev-vdW-DF2_zero_point_change_to_the_top_eV": -0.01, "rev-vdW-DF2_prefactor_over_the_top_at_300_°C_per_s": "1.4e+13", "log10_rate_constant_per_s": {"rev-vdW-DF2": [7.6, 8.6, 9.3], "r²SCAN+rVV10": [7.7, 8.7, 9.4], "optB88-vdW": [8.6, 9.4, 10.0], "RPBE": [10.0, 10.6, 11.0], "range": [2.4, 2.0, 1.7], "range_without_RPBE": [1.0, 0.8, 0.7]}}}, "in_rev-vdW-DF2": {"apart": {"cyclo[CH(SiI)CHCHCHCH]*": "I to 1 Co; Si to 2 Co and 2 Si; C to 1 Si; C to 1 Co (×3)", "I*": "I to 1 Co and 1 Si", "cyclo[CH(Si)CHCHCHCH]*": "Si to 2 Co and 3 Si; C to 1 Co (×3); C to 1 Si"}, "along_the_path": {"before": {"eV_against_the_top_on_the_structures_mesh": -0.78, "parting_I1–Si2_Å": 2.75, "bonded": "I to 1 Co; Si to 2 Co and 2 Si; C to 1 Co (×2)"}, "top": {"eV_against_the_top_on_the_structures_mesh": 0.0, "parting_I1–Si2_Å": 4.62, "bonded": "I to 1 Si; Si to 2 Co and 3 Si; C to 1 Co (×2)"}, "after": {"eV_against_the_top_on_the_structures_mesh": -0.38, "parting_I1–Si2_Å": 5.9, "bonded": "I to 1 Co and 1 Si; Si to 2 Co and 3 Si; C to 1 Co (×2)"}}, "at_the_top": {"bonds_to_the_slab_Å": {"I1–Si(s)": [2.59], "Si2–Co(s)": [2.27, 2.29], "Si2–Si(s)": [2.58, 2.61, 2.69], "C5–Co(s)": [2.21], "C7–Co(s)": [2.07]}, "own_bonds_Å": {"Si2–C3": 1.96, "C3–C5": 1.51, "C5–C7": 1.44, "C7–C9": 1.46, "C3–C11": 1.49, "C9–C11": 1.36}, "bader_charge_e": -0.31, "bader_charges_e": {"I1": -0.43, "Si2": 0.79, "C3": -0.54, "C5": -0.18, "C7": -0.12, "C9": -0.03, "C11": -0.04}, "work_function_eV": {"clean": 4.79, "with_it": 4.56}, "d_band_centre_of_the_bonded_atoms_when_clean_eV": -1.15, "largest_move_of_a_slab_atom_Å": 0.23, "wavenumbers_cm-1": "31i 27 74 98 113 123 167 189 217 259 305 425 570 649 737 749 796 850 878 906 942 948 979 1020 1036 1089 1187 1233 1304 1337 1516 2957 3040 3058 3101 3120", "structure_Å": "I1 0.00 0.00 2.63; Si2 -4.26 1.08 1.23; C3 -5.53 1.55 2.66; H4 -5.25 0.93 3.53; C5 -6.91 1.23 2.13; H6 -7.38 0.26 2.36; C7 -7.68 2.44 2.15; H8 -8.75 2.44 2.40; C9 -6.80 3.51 2.61; H10 -7.10 4.56 2.68; C11 -5.57 3.01 2.92; H12 -4.71 3.59 3.26; Si(s) -0.07 0.04 0.05; Co(s) -4.86 1.59 -0.92; Si(s) -2.64 0.65 -0.76; Si(s) -3.22 3.16 0.11; Si(s) -6.36 0.00 -0.05; Co(s) -4.19 -0.83 0.00; Co(s) -7.34 2.10 0.14"}}, "run_times": ["a search for a fragment's poses with the learned potential PET-MAD (108 atoms): 974 s on 16 vCPUs (AMD EPYC).", "a search for a step's saddles with the learned potential PET-MAD (108 atoms): 2,334 s on 16 vCPUs (AMD EPYC).", "rev-vdW-DF2 search for a saddle and its ends in our DFT code, with the learned potential PET-MAD choosing the steps, 2 runs (108 atoms): 562 to 1,158 s each on 16 vCPUs (AMD EPYC, Intel Xeon).", "rev-vdW-DF2 relaxation of a slab in our DFT code (96 atoms): 26 s on 16 vCPUs (AMD EPYC).", "rev-vdW-DF2 single point on a slab in our DFT code, with a search for lower electronic states, 3 runs (96 to 108 atoms): 18 to 480 s each on 16 vCPUs (AMD EPYC).", "r²SCAN+rVV10 single point on a slab in our DFT code, with a search for lower electronic states, 2 runs (96 to 108 atoms): 173 to 209 s each on 16 vCPUs (AMD EPYC).", "optB88-vdW single point on a slab in our DFT code, with a search for lower electronic states, 2 runs (96 to 108 atoms): 42 to 66 s each on 16 vCPUs (AMD EPYC).", "RPBE single point on a slab in our DFT code, with a search for lower electronic states, 2 runs (96 to 108 atoms): 36 to 40 s each on 16 vCPUs (AMD EPYC).", "searches for saddles and their ends with a learned potential, and not DFT (108 atoms): 46 s on one shared H100.", "rev-vdW-DF2 force constants of an adsorbate by finite differences in our DFT code, 2 runs (108 atoms): 878 to 968 s each on 16 vCPUs (AMD EPYC)."]}